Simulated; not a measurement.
{"formula": "Zr3Te", "space_group": "I-4", "property": "relaxed structure and formation energy", "method": {"name": "r²SCAN", "program": "dft", "known_error": "On compounds other than oxides and halides in our tests, it missed measured formation enthalpies by 0.06 eV per atom and volumes by 1.6% on average. Its competing phases and elements may have used any of our builds. Put on one zero, their energies agreed within 0.13 meV per atom in nine of ten, but about one magnetic run in fifty ended in another state."}, "notes": ["A learned potential took the relaxation's first steps, and DFT finished it. No distortion of lower symmetry was looked for, except any that an order of spins or orbitals brings, so the crystal may be unstable against one.", "The values with spin–orbit coupling rest on a further run, with no atom moved. All the others leave it out.", "The hull is built from a list of measured and predicted phases of these elements, in the same method. Most of those were relaxed by a learned potential and then loosely by DFT, which in a few left the potential's cell as it was.", "In our tests the cohesive energies of 22 transition metals missed by 0.4 eV per atom on average, and a compound carries its elements' errors in proportion.", "The states at the Fermi level are averaged over about 0.1 eV.", "A label such as Zr1 counts that element's sites, in the structure's order.", "The formation energy is relative to ω-Zr (lower in r²SCAN than its usual form) and trigonal Te."], "structure": {"cell": {"a": 11.391, "c": 5.665}, "sites": [["Zr", "8g", 0.0196, 0.1414, 0.2278], ["Zr", "8g", 0.0823, 0.6031, 0.0386], ["Zr", "8g", 0.1856, 0.7172, 0.487], ["Te", "8g", 0.0329, 0.2113, 0.7265]], "relaxed_in": "r²SCAN", "before_relaxation": {"source": "a calculated one from the Materials Project", "space_group": "I-4", "cell": {"a": 11.398, "c": 5.662}, "sites": [["Zr", "8g", 0.0189, 0.1412, 0.2285], ["Zr", "8g", 0.0824, 0.6028, 0.0389], ["Zr", "8g", 0.1862, 0.7172, 0.4869], ["Te", "8g", 0.0322, 0.2116, 0.727]]}}, "values": {"formation_energy_eV_per_atom": -0.577, "energy_above_hull_meV_per_atom": 0, "cohesive_energy_eV_per_atom": 5.41, "band_gap_eV": 0.0, "states_at_fermi_level_per_eV_per_atom": 0.7, "unenhanced_sommerfeld_coefficient_mJ_per_K2_per_mol_of_atoms": 1.66, "density_g_per_cm3": 7.25, "volume_Å3_per_atom": 22.97, "magnetic_order": "none", "formation_energy_with_spin_orbit_eV_per_atom": -0.572, "band_gap_with_spin_orbit_eV": 0.0, "states_at_fermi_level_with_spin_orbit_per_eV_per_atom": 0.7, "dimensions_of_bonding": 3, "is_polar": false, "nearest_neighbours_Å": {"Zr–Te": 2.9}, "neighbours": {"Zr1": "4 Te at 2.92 to 2.96 Å and 8 Zr at 3.20 to 3.54 Å", "Zr2": "2 Te at 2.90 and 3.05 Å and 10 Zr at 3.01 to 3.63 Å", "Zr3": "3 Te (1 at 2.90, 1 at 2.95 and 1 at 3.11 Å) and 10 Zr at 3.09 to 3.63 Å", "Te": "9 Zr at 2.90 to 3.11 Å"}, "lowest_mixture_of_other_formulas": [{"formula": "Zr2Te", "space_group": "Pnnm", "share_of_atoms": 0.75, "formation_energy_eV_per_atom": -0.743, "structure_is_by_analogy": true}, {"formula": "Zr", "share_of_atoms": 0.25}], "energy_above_that_mixture_meV_per_atom": -20}, "notes_on_the_results": {"notes": ["Through its 4 Te, Zr1 shares edges with 7 Zr, and corners with 18 Zr (Zr–Te–Zr 67 to 148°). Through its 2 Te, Zr2 shares an edge with 1 Zr, and corners with 14 Zr (Zr–Te–Zr 67 to 146°). Through its 3 Te, Zr3 shares edges with 3 Zr, and corners with 18 Zr (Zr–Te–Zr 66 to 139°).", "Learned potentials relaxed some other structures of this formula and put them higher, and DFT didn't calculate them. The nearest is in space group R-3m, and is estimated to lie about 760 meV per atom higher.", "The relaxed crystal is itself among the listed phases, one from the Materials Project, and the Materials Project or the COD lists a sample in its space group.", "No lower state came from starting with parallel or opposed spins."]}, "run_times": {"relaxation_and_ground_state": ["r²SCAN single point, 6 runs (16 atoms): from 17 s (81 k-points, light settings) to 1.9 min (320 k-points) on 4 vCPUs, summing to 4.8 min.", "r²SCAN single point, 7 runs (light settings): from 9 s (16 atoms, 192 k-points) to 2.6 min (32 atoms, 96 k-points, spin-polarised) on 16 vCPUs, summing to 6.7 min.", "r²SCAN relaxation (16 atoms, 160 k-points, 6 steps): 26 s on 16 vCPUs (AMD EPYC).", "r²SCAN single point with band energies (16 atoms, 160 k-points, bands at 101 k-points): 65 s on 4 vCPUs (AMD EPYC 9R45).", "r²SCAN single point with density of states (16 atoms, 45 k-points, 360-point k-mesh for the density of states): 9 s on 16 vCPUs (AMD EPYC).", "r²SCAN+SOC single point with density of states (16 atoms, 45 k-points, 360-point k-mesh for the density of states): 38 s on 16 vCPUs (AMD EPYC).", "Together these used 2.5 vCPU-hours."]}}